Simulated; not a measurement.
{"formula": "NbCo4Au", "space_group": "F-43m", "property": "Mössbauer parameters", "of": {"nucleus": "197Au"}, "method": {"name": "r²SCAN", "program": "dft", "known_error": "In our tests on ten salts, and no alloy, its splittings missed the measured ones by 0.4 mm/s on average, and by as much where they were small."}, "notes": ["The parameters are for atoms at rest. They are calculated with harder PAW data than usual. Velocities are for the γ ray of 77.3 keV.", "The hyperfine field rests on the calculated magnetic order, leaves out its orbital and dipolar parts, which can be as large, and isn't given as a value. It has hardly been tested at this nucleus, and may be several times off.", "The values leave out spin–orbit coupling.", "The remaining notes are on the crystal's structure and ground state.", "r²SCAN puts the magnetic metals Cr, Fe and Co too low in energy beside many of their compounds, so one that has been made can seem unstable, most of all where that element is among its competing phases.", "r²SCAN can give a metal moments that are too large, or that the real one lacks, and can choose the wrong order."], "values": {"sites": {"Au": {"isomer_shift_mm_per_s": null, "quadrupole_splitting_mm_per_s": 0, "contact_hyperfine_field_T": null}}}, "structure": {"cell": {"a": 6.759}, "sites": [["Nb", "4a", 0, 0, 0], ["Co", "16e", 0.6257, 0.6257, 0.6257], ["Au", "4c", 0.25, 0.25, 0.25]], "relaxed_in": "r²SCAN", "starting_structure": "a calculated one from the Alexandria database"}, "ground_state": {"method": "r²SCAN", "program": "dft", "energy_above_hull_meV_per_atom": 22, "magnetic_order": "ferrimagnetic"}, "notes_on_the_results": {"notes": ["At Au the isomer shift comes out as +2.41 mm/s.", "At Au the calculation gives a contact hyperfine field of +55.2 T, counted as positive along the crystal's net spin moment.", "By Löwdin's projections, Au's d orbitals hold 9.58 electrons. These counts move charge from anions to cations, so they compare only between sites with like neighbours, and to about 0.03 electron.", "The isomer shift is against a source in Pt, from the density at the nucleus by a straight line that is fitted to the measured shifts of 12 sites. It misses those by nearly a fifth of their range, so the shift isn't given as a value."]}, "run_times": {"this_property": ["r²SCAN single point with electric field gradients, 2 runs (6 atoms, spin-polarised, 800 eV cutoff): 88 s (13×13×13 k-mesh) and 2.8 min (17×17×17 k-mesh) on 4 vCPUs (AMD EPYC).", "r²SCAN single point (6 atoms, 11×11×11 k-mesh, spin-polarised): 47 s on 4 vCPUs (AMD EPYC).", "Together these used 20 vCPU-minutes."]}}